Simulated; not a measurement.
{"formula": "CaAc2IrO6", "space_group": "P2_1/c", "property": "relaxed structure and formation energy", "method": {"name": "r²SCAN", "program": "Our DFT code, and our DFT code for spin–orbit coupling, in r²SCAN's locally collinear form", "known_error": "On oxides and halides in our tests, it missed measured formation enthalpies by 0.07 eV per atom and volumes by 1% on average."}, "notes": ["A learned potential took the relaxation's first steps, and DFT finished it. No distortion of lower symmetry was looked for, except any that an order of spins or orbitals brings, so the crystal may be unstable against one.", "The values with spin–orbit coupling rest on a further run, with no atom moved and the spins started along c. All the others leave it out. In our tests on six compounds, our DFT code and VASP differed by 0.01 eV per atom on average in the coupling's effect on the formation energy.", "The hull is built from a list of measured and predicted phases of these elements, in the same method. Most of those were relaxed by a learned potential and then loosely by DFT, which in a few left the potential's cell as it was.", "In our tests the cohesive energies of 22 transition metals missed by 0.4 eV per atom on average, and a compound carries its elements' errors in proportion.", "A label such as O1 counts that element's sites, in the structure's order.", "The formation energy is relative to fcc Ca, fcc Ac, fcc Ir and O₂ molecules.", "Our list of phases has no other structure of this formula, so none was compared.", "Actinium has no stable isotope, so this crystal is radioactive.", "Its two gaps alone don't show whether spin–orbit coupling has inverted the bands.", "The magnetic orders were compared without spin–orbit coupling, which is strong on Ir, and can change which is lowest.", "r²SCAN can choose the wrong magnetic order, or give one to a crystal that really has none."], "caution": "Some of these results are doubtful; see the notes after them.", "values": {"formation_energy_eV_per_atom": -2.792, "energy_above_hull_meV_per_atom": 0, "cohesive_energy_eV_per_atom": 6.12, "band_gap_eV": 0.11, "gap_is_direct": false, "least_direct_gap_eV": 0.23, "density_g_per_cm3": 9.04, "volume_Å3_per_atom": 14.37, "magnetic_order": "ferromagnetic", "kind_of_order_is_decided_in_this_method": false, "net_moment_μB_per_formula_unit": 1.0, "formation_energy_with_spin_orbit_eV_per_atom": -2.808, "band_gap_with_spin_orbit_eV": 0.3, "dimensions_of_bonding": 3, "is_polar": false, "nearest_neighbours_Å": {"Ir–O": 2.01, "Ca–O": 2.25, "Ac–O": 2.5}, "neighbours": {"Ca": "6 O (2 at 2.25, 2 at 2.26 and 2 at 2.28 Å) [CaO₆ octahedron]", "Ac": "8 O at 2.50 to 2.91 Å [2 more O at 3.36 to 3.45 Å]", "Ir": "6 O (4 at 2.01 and 2 at 2.06 Å) [IrO₆ octahedron]", "O1": "1 Ir at 2.06 Å, 1 Ca at 2.25 Å and 2 Ac at 2.50 and 2.58 Å", "O2": "1 Ir at 2.01 Å, 1 Ca at 2.26 Å and 3 Ac (1 at 2.55, 1 at 2.82 and 1 at 2.90 Å)", "O3": "1 Ir at 2.01 Å, 1 Ca at 2.28 Å and 3 Ac (1 at 2.55, 1 at 2.80 and 1 at 2.91 Å)"}, "shortest_distances_of_other_pairs_Å": {"Ca–Ac": 3.39, "Ac–Ir": 3.39}, "lowest_mixture_of_other_formulas": [{"formula": "Ac5Ir2O12", "space_group": "C2/m", "share_of_atoms": 0.76, "formation_energy_eV_per_atom": -2.765, "structure_is_from": "Alexandria"}, {"formula": "CaO", "space_group": "Fm-3m", "share_of_atoms": 0.171, "formation_energy_eV_per_atom": -3.219, "structure_is_from": "the Materials Project"}, {"formula": "Ca5Ir3O12", "space_group": "P-62m", "share_of_atoms": 0.057, "formation_energy_eV_per_atom": -2.159, "structure_is_from": "OQMD"}, {"formula": "Ir", "share_of_atoms": 0.011}], "energy_above_that_mixture_meV_per_atom": -16}, "structure": {"cell": {"a": 5.793, "b": 5.927, "c": 10.171, "beta": 124.65}, "sites": [["Ca", "2a", 0, 0, 0], ["Ac", "4e", 0.2588, 0.0502, 0.7497], ["Ir", "2d", 0.5, 0, 0.5], ["O", "4e", 0.1777, 0.024, 0.2621], ["O", "4e", 0.2602, 0.689, 0.0422], ["O", "4e", 0.3625, 0.2206, 0.0475]], "relaxed_in": "r²SCAN", "before_relaxation": {"source": "a calculated one from the Alexandria database", "space_group": "P2_1/c", "cell": {"a": 5.841, "b": 6.035, "c": 10.141, "beta": 124.66}, "sites": [["Ca", "2a", 0, 0, 0], ["Ac", "4e", 0.2632, 0.0534, 0.7498], ["Ir", "2d", 0.5, 0, 0.5], ["O", "4e", 0.1721, 0.0298, 0.2651], ["O", "4e", 0.2646, 0.6921, 0.0472], ["O", "4e", 0.366, 0.2201, 0.0521]]}}, "notes_on_the_results": {"notes": ["Through its 6 O, Ca shares faces with 2 Ac, edges with 4 Ac, and corners with 2 Ac and 6 Ir. Through its 8 O, Ac shares faces with 1 Ca and 1 Ir, edges with 2 Ca, 4 Ac and 2 Ir, and corners with 1 Ca, 6 Ac and 1 Ir. Through its 6 O, Ir shares faces with 2 Ac, edges with 4 Ac, and corners with 6 Ca and 2 Ac.", "The relaxed crystal is itself among the listed phases, one from Alexandria.", "The magnetic order is undecided, since the lowest states are too close to rank with confidence.", "The gap depends on the order: in r²SCAN and on the same k-points, another state, with opposed spins and no net moment, has a gap that is 0.24 eV wider.", "The band gap is indirect, from the zone-boundary point k = (0.5, 0.5, −0.5) to Γ. Both edges of the gap belong to the minority spin. The least direct gap within one spin lies at Γ. Here k is in the reciprocal axes of the conventional cell.", "Without a U, the gap in r²SCAN of a compound with moments on an open d shell can be several times too narrow.", "Spin–orbit coupling takes its largest spin moment from 0.50 to 0.09 μB.", "The two runs' gaps are 0.30 eV with the coupling and 0.13 eV without it. The gap with the coupling is given as it stands, so its difference from the ground state's own gap includes the change of PAW data. With the coupling, single spins ended up to 59° from their starting order and axis, so its changes include that.", "With spin–orbit coupling, Ir's spin density can point many ways within each atom, and r²SCAN has no unique form for that. The run with it takes the locally collinear form, which follows the spin's direction at each point. The gap and Ir's spin can depend strongly on that choice, and on the code. The projected form, which is our DFT code's default and takes only the spin along one axis, tends to give narrower gaps, and the multicollinear form wider ones. None is known to be the most accurate. We haven't tested this form's energies or densities of states against another code."]}, "run_times": {"relaxation_and_ground_state": ["The learned potential PET-MAD, first guess at the structure, which DFT may not use (20 atoms): 15 s on 4 vCPUs (AMD EPYC).", "Our DFT code, r²SCAN single point, 2 runs (20 atoms): 38 s (72 k-points, light settings) and 2.8 min (36 k-points, spin-polarised) on 4 vCPUs (Intel Xeon).", "Our DFT code, r²SCAN single point, 13 runs (spin-polarised): from 33 s (20 atoms, 64 k-points, light settings) to 5.6 min (40 atoms, 80 k-points) on 16 vCPUs (Intel Xeon), summing to 19 min.", "Our DFT code, r²SCAN relaxation, 2 runs (spin-polarised): 6.1 min (40 atoms, 32 k-points, 5 steps) and 9.2 min (20 atoms, 72 k-points, 11 steps) on 16 vCPUs (Intel Xeon).", "Our DFT code, r²SCAN single point with band energies, 2 runs (20 atoms, 160 k-points, spin-polarised): 2.0 min (bands at 25 k-points) and 2.2 min (bands at 149 k-points) on 16 vCPUs (Intel Xeon).", "Our DFT code, r²SCAN single point with band energies (20 atoms, 36 k-points, bands at 16 k-points, spin-polarised): 49 s on 16 vCPUs (Intel Xeon).", "Our DFT code, r²SCAN+SOC single point with band energies (20 atoms, 36 k-points, bands at 16 k-points, with a search for the band edges over many further k-points): 13 min on 16 vCPUs (Intel Xeon).", "Together these used 14 vCPU-hours."]}}